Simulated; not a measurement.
{"formula": "RbVF4·2H2O", "space_group": "C2/c", "property": "electronic permittivity and Born charges", "method": {"name": "HSE06 perturbation theory, with the ions held, on the structure from r²SCAN+U (U = 1 eV on V), in its magnetic order", "program": "dft", "known_error": "In our tests of HSE06 on 15 magnetic insulators, beside four in which it gave no value or didn't finish, the electronic permittivity was typically 6% from the measured one, and no crystal's mean error was much over 10%, except in two compounds of Eu, whose values were 20 and 51% too high, but no tested crystal was molecular or hydrogen-bonded."}, "notes": ["The indices and the reflectance, at normal incidence, hold well below the gap and above the vibrations, and the polarisability is by Clausius and Mossotti's relation. A single permittivity is a mean over directions, and the single index and the reflectance follow from the mean electronic permittivity. The principal indices are listed lowest first, and the birefringence is their spread.", "Tensors have x along a and y in the plane of a and b, and a Born tensor is that of the atom at its site's listed position, with a row for each direction of the field. An element's sites are numbered in the structure's order.", "The structure's stability wasn't tested in HSE06.", "The remaining notes are on the crystal's structure and ground state.", "In our tests on five chlorides and bromides, the gap in r²SCAN with a U was up to 1.5 eV too narrow. We have tested no fluoride, whose gap may be several eV too narrow.", "r²SCAN+U can choose the wrong magnetic order, or give one to a crystal that really has none."], "caution": "The crystal's structure or ground state is in some doubt; see the notes after the results.", "values": {"electronic_permittivity": 2.11, "refractive_index": 1.45, "principal_refractive_indices": [1.442, 1.442, 1.475], "birefringence": 0.033, "reflectance_below_the_gap": 0.034, "electronic_polarisability_Å3_per_formula_unit": 9.09, "electronic_permittivity_tensor": [[2.17, 0, 0.02], [0, 2.08, 0], [0.02, 0, 2.08]], "born_charges_e": [{"site": "Rb", "mean": 1.23, "tensor": [[1.23, 0, 0.07], [0, 1.32, 0], [0.07, 0, 1.15]]}, {"site": "V", "mean": 3.11, "tensor": [[3.34, -0.14, 0.01], [-0.09, 3.24, 0.14], [0.16, 0.37, 2.76]]}, {"site": "O", "mean": -1.14, "tensor": [[-1.16, -0.22, -0.1], [-0.23, -0.89, 0.21], [0, 0.14, -1.36]]}, {"site": "H1", "mean": 0.64, "tensor": [[0.77, 0.32, 0.47], [0.2, 0.49, 0.23], [0.42, 0.32, 0.67]]}, {"site": "H2", "mean": 0.68, "tensor": [[1.02, 0.26, -0.39], [0.4, 0.48, -0.23], [-0.48, -0.19, 0.52]]}, {"site": "F1", "mean": -1.17, "tensor": [[-1.76, -0.09, -0.25], [-0.09, -0.85, 0.05], [-0.3, 0.04, -0.89]]}, {"site": "F2", "mean": -1.19, "tensor": [[-1.16, -0.4, 0.23], [-0.4, -1.51, 0.37], [0.24, 0.41, -0.9]]}]}, "structure": {"cell": {"a": 11.961, "b": 6.289, "c": 9.123, "beta": 124.83}, "sites": [["Rb", "4e", 0, 0.2208, 0.25], ["V", "4c", 0.25, 0.25, 0], ["O", "8f", 0.1291, 0.3667, 0.7402], ["H", "8f", 0.0483, 0.2819, 0.6523], ["H", "8f", 0.177, 0.4063, 0.6846], ["F", "8f", 0.0905, 0.1613, 0.9846], ["F", "8f", 0.2388, 0.4733, 0.5787]], "relaxed_in": "r²SCAN+U (U = 1 eV on V)", "starting_structure": "a measured one from the Crystallography Open Database"}, "ground_state": {"method": "r²SCAN+U", "program": "dft", "energy_above_hull_meV_per_atom": 0, "magnetic_order": "ferromagnetic", "kind_of_order_is_decided_in_this_method": false}, "notes_on_the_results": {"notes": ["The remaining notes are on the crystal's structure and ground state.", "The magnetic order is undecided, since the lowest states are too close to rank with confidence."]}, "run_times": {"this_property": ["HSE06 single point (24 atoms, 18 k-points, spin-polarised): 2.1 min on 16 vCPUs (AMD EPYC).", "HSE06 DFPT permittivity and Born charges with their ground state (24 atoms, 18 k-points, further k-points of its own for the field's response, spin-polarised): 2.4 min on 32 vCPUs (AMD EPYC).", "Together these used 1.8 vCPU-hours."]}}